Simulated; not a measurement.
{"formula": "K6Br3Cl2F", "space_group": "C2/m", "property": "effective masses", "method": {"name": "r²SCAN+rVV10 without spin–orbit coupling or phonons, as the bare bands' conductivity masses, averaged over each edge's carriers at 300 K", "program": "The DFT code and BoltzTraP2 26.3.1", "known_error": "We have no test on bands as narrow as its holes', whose masses depend strongly on the functional, and whose real carriers often hop as small polarons, while in our tests the electrons' masses of 12 semiconductors were 8% off HSE06's."}, "notes": ["A carrier's mass is the harmonic mean over directions.", "The distance to the next band is the least at one k-point, among the states within 0.1 eV of the edge.", "The remaining notes are on the crystal's structure and ground state.", "The gap of a halide in r²SCAN+rVV10 is typically 25 to 35% too narrow, by our tests."], "structure": {"cell": {"a": 7.638, "b": 13.206, "c": 7.645, "beta": 109.53}, "sites": [["K", "4i", 0.2673, 0, 0.7265], ["K", "8j", 0.2278, 0.3458, 0.7219], ["Br", "2a", 0, 0, 0], ["Br", "4g", 0, 0.3263, 0], ["Cl", "4h", 0, 0.1656, 0.5], ["F", "2d", 0, 0.5, 0.5]], "relaxed_in": "r²SCAN+rVV10", "starting_structure": "a calculated one from the Alexandria database"}, "values": {"electron_mass_mₑ": 0.44, "electron_masses_by_direction_mₑ": {"at 3° from the normal to the ab plane": 0.43, "across that direction": 0.44}, "electron_density_of_states_mass_mₑ": 0.43, "effective_density_of_conduction_states_at_300_K_per_cm3": 7.1e+18, "conduction_bottom_at": "Γ", "distance_to_the_next_conduction_band_eV": 1.97, "hole_mass_mₑ": 3.9, "hole_masses_by_direction_mₑ": {"along a": 2.7, "along b": 2.8, "normal to the ab plane": 31}, "hole_density_of_states_mass_mₑ": 6.5, "effective_density_of_valence_states_at_300_K_per_cm3": 4.1e+20, "valence_top_at": "Γ", "distance_to_the_next_valence_band_eV": 0.0}, "ground_state": {"method": "r²SCAN+rVV10", "program": "dft", "energy_above_hull_meV_per_atom": 38, "magnetic_order": "none"}, "notes_on_the_results": {"notes": ["Two bands meet at the valence top, to within 5 meV."]}, "run_times": {"this_property": ["r²SCAN+rVV10 single point with band energies, 5 runs (12 atoms, 3×3×3 k-mesh): from 8 s (bands at 52 k-points) to 26 s (bands at 320 k-points) on 16 vCPUs (Intel Xeon), summing to 78 s.", "BoltzTraP2, band interpolation and Boltzmann transport (12 atoms, 6 bands, 507 irreducible k-points): 8 s on 4 vCPUs (AMD EPYC).", "Together these used 21 vCPU-minutes."]}}